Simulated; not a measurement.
{"material": "amorphous Sn₄₅Zn₂₃W₂₀In₁₂ oxide", "family": "amorphous oxide semiconductors", "design": {"base": "Sn", "second": "W", "second_percent": 20, "third": "In", "third_percent": 12, "fourth": "Zn", "fourth_percent": 23}, "nominal_atomic_percent": {"In": 4.12, "O": 65.64, "Sn": 15.46, "W": 6.87, "Zn": 7.9}, "method": "One cell of this glass, which learned potentials quenched from the melt and DFT then relaxed. One cell's values scatter about the glass's. Springs kept the hot anions from pairing. So fast a quench leaves more disorder than a real glass has, and the composition may really crystallise or unmix. VASP then calculated the cells in r²SCAN+rVV10 at one k-point, without spin. A cell counts as relaxed if no force is over 0.15 eV/Å. A learned potential proposes how the ions follow a strain or a field, and directions in which it slides are pinned. That can leave one cell's modulus a fifth too high. The moduli are Voigt's averages, an upper bound. Neighbours are counted within 1.32 times the cation's usual distance to its three nearest anions, and their means are over the cations. The mean bond length averages each kind of bond's median. The formation energy is from the elements' crystals and molecules, whose runs had their own cutoff and k-meshes, with no correction. The electrons' responses are plain r²SCAN's. ε∞ is from our DFT code, by perturbation theory on a 3×3×3 mesh, with the cells as VASP had relaxed them. The ions' part of κ is VASP's, with Born charges from a finite field at one k-point. The spectrum is VASP's, of independent electrons on a 3×3×3 mesh, with the empty bands raised by HSE06's shift. Tauc's line is fitted where α is 30,000 to 200,000 per cm, and no gap is given where it ends well below the cells' lowest transitions. The index is at 633 nm, from our DFT code's ε∞, with that spectrum's dispersion.", "check_against_measurements": {"summary": "Against measurements on dense films and bulk glasses of oxides and oxynitrides, this method's mean error, and its root-mean-square error in a change, were: density 1% low and 5% (45 cases); Young's modulus 18% low and 21% (29 cases); index 1% high and 3% (34 cases); dielectric constant κ 3% low and 37% (76 cases); Tauc gap 13% low and 23% (31 cases, and 1 with no value). Over amorphous materials of all sorts, they were 1% high and 2% for 50 bond lengths, and 1% high and 13% for 53 coordination numbers. No formation energy or thermal conductivity was compared. Those cases had ε∞ from VASP's finite field at one k-point, so the index and κ with our DFT code's ε∞ haven't been compared with measurements.", "properties": {"density": {"bar": "met", "least_change_taken_as_resolved": "12%"}, "Young's modulus": {"bar": "missed, with an error in a change of 21% (23% among films), against a bar of 11% and 64% for predicting no change", "least_change_taken_as_resolved": "26%"}, "refractive index": {"bar": "missed, with an error in a change of 4.1% among films, against a bar of 3.5% and 19% for predicting no change", "least_change_taken_as_resolved": "7%"}, "dielectric constant κ": {"bar": "missed, with an error in a change of 37% (45% among films), against a bar of 15% and 90% for predicting no change", "least_change_taken_as_resolved": "57%"}, "mean bond length": {"bar": "missed, with an error in a change of 2.7% among films, against a bar of 2% and 22% for predicting no change", "least_change_taken_as_resolved": "4%"}, "mean coordination number": {"bar": "missed, with an error in a change of 13% (15% among films), against a bar of 10% and 69% for predicting no change", "least_change_taken_as_resolved": "17%"}}}, "atoms_in_the_cell": {"In": 4, "O": 67, "Sn": 16, "W": 7, "Zn": 8}, "density_g_per_cm3": 6.505, "youngs_modulus_gpa": 99.465, "mean_coordination": 5.486, "mean_bond_length_angstrom": 2.029, "formation_energy_ev_per_atom": -1.852, "static_dielectric_constant": 14.252, "refractive_index": 2.094, "tauc_gap_ev": 3.449, "bulk_modulus_gpa": 90.776, "shear_modulus_gpa": 37.751, "electronic_dielectric_constant": 4.187, "hse06_gap_between_levels_at_gamma_ev": 3.251, "failures": [], "structure_from_the_learned_potential": {"cubic_cell_side_angstrom": 11.068, "positions_angstrom": {"In": [[10.696, 7.78, 7.123], [4.869, 9.768, 0.01], [10.806, 8.672, 2.398], [7.31, 3.272, 2.993]], "O": [[11.006, 9.774, 4.368], [1.296, 4.224, 6.848], [3.739, 0.72, 10.974], [10.622, 1.793, 8.047], [1.565, 10.046, 10.103], [4.489, 4.455, 10.941], [3.171, 2.974, 5.202], [4.832, 1.482, 6.642], [9.2, 3.077, 2.084], [3.752, 5.921, 8.443], [3.216, 9.733, 1.398], [7.772, 5.821, 6.019], [9.949, 6.784, 3.094], [5.812, 4.974, 2.845], [10.098, 4.94, 9.38], [4.605, 0.255, 4.047], [0.751, 9.655, 7.594], [0.157, 10.82, 1.574], [7.29, 7.431, 3.817], [5.782, 1.62, 9.299], [0.582, 4.131, 4.142], [4.445, 10.075, 8.893], [8.503, 4.907, 3.705], [2.413, 0.728, 2.728], [0.935, 7.258, 8.818], [6.191, 7.691, 7.132], [9.119, 7.92, 8.506], [2.628, 5.693, 4.76], [9.16, 8.241, 5.549], [8.897, 9.481, 2.774], [3.542, 8.164, 10.431], [5.57, 10.173, 6.234], [10.317, 5.948, 5.827], [9.618, 0.948, 3.582], [7.354, 1.882, 6.691], [3.836, 3.179, 8.506], [9.51, 10.646, 9.215], [6.79, 10.614, 0.044], [2.528, 9.804, 5.339], [5.347, 4.25, 6.367], [0.662, 1.512, 10.596], [2.182, 0.887, 7.975], [4.937, 6.369, 4.929], [1.348, 7.213, 6.03], [1.764, 8.391, 2.928], [8.373, 2.322, 9.431], [7.337, 10.312, 8.096], [6.658, 4.588, 8.689], [9.736, 10.989, 6.359], [1.08, 1.518, 5.298], [2.389, 5.888, 11.022], [0.538, 7.702, 0.596], [7.983, 5.244, 0.581], [0.618, 2.353, 2.075], [8.829, 8.698, 0.083], [6.474, 2.682, 1.147], [3.734, 8.351, 7.313], [1.558, 4.21, 9.496], [8.881, 0.906, 0.754], [6.569, 8.508, 9.523], [0.076, 4.902, 0.926], [4.339, 8.582, 4.012], [3.317, 3.645, 2.818], [5.974, 2.549, 4.341], [3.777, 6.564, 2.054], [5.868, 8.439, 1.543], [7.295, 0.052, 4.618]], "Sn": [[5.932, 2.925, 7.775], [0.44, 6.01, 10.379], [7.148, 1.493, 10.801], [9.054, 10.182, 4.628], [5.433, 7.126, 3.031], [2.51, 7.754, 1.083], [1.899, 2.482, 3.688], [4.457, 4.37, 4.515], [0.823, 10.736, 5.849], [0.505, 0.273, 9.001], [8.744, 1.014, 7.814], [1.969, 0.365, 0.707], [9.524, 5.12, 1.931], [3.266, 7.625, 5.457], [3.058, 10.013, 3.421], [2.433, 8.668, 8.838]], "W": [[5.769, 0.886, 5.199], [3.341, 4.632, 9.507], [5.704, 9.272, 7.742], [8.308, 9.126, 9.524], [10.159, 1.326, 1.957], [8.604, 6.593, 4.704], [0.949, 5.255, 5.491]], "Zn": [[3.847, 1.036, 9.072], [6.146, 5.803, 7.176], [6.157, 4.616, 0.787], [2.306, 2.414, 6.825], [10.921, 3.151, 9.433], [8.256, 4.647, 9.717], [3.146, 4.816, 1.422], [7.531, 9.347, 1.52]]}}, "structure_relaxed_by_dft": {"cubic_cell_side_angstrom": 11.018, "positions_angstrom": {"In": [[10.641, 7.762, 7.1], [4.86, 9.714, 10.997], [10.796, 8.627, 2.433], [7.29, 3.27, 2.973]], "O": [[11.009, 9.718, 4.414], [1.282, 4.21, 6.792], [3.726, 0.73, 10.889], [10.543, 1.788, 8.018], [1.558, 10.008, 10.073], [4.458, 4.389, 10.874], [3.161, 2.95, 5.162], [4.789, 1.458, 6.626], [9.197, 3.063, 2.072], [3.771, 5.862, 8.367], [3.222, 9.695, 1.383], [7.704, 5.762, 6.024], [9.958, 6.743, 3.142], [5.804, 4.952, 2.819], [10.016, 4.951, 9.358], [4.627, 0.26, 4.007], [0.75, 9.583, 7.578], [0.18, 10.754, 1.57], [7.279, 7.383, 3.795], [5.75, 1.608, 9.26], [0.53, 4.122, 4.07], [4.344, 10.033, 8.804], [8.486, 4.863, 3.732], [2.432, 0.734, 2.715], [0.952, 7.227, 8.777], [6.197, 7.668, 7.034], [9.051, 7.901, 8.478], [2.595, 5.663, 4.69], [9.092, 8.217, 5.555], [8.893, 9.451, 2.779], [3.547, 8.115, 10.368], [5.592, 10.151, 6.185], [10.248, 5.914, 5.849], [9.644, 0.945, 3.597], [7.299, 1.889, 6.651], [3.735, 3.105, 8.455], [9.451, 10.594, 9.223], [6.788, 10.537, 0.01], [2.571, 9.774, 5.334], [5.275, 4.238, 6.363], [0.664, 1.522, 10.537], [2.101, 0.808, 7.825], [4.903, 6.328, 4.9], [1.324, 7.188, 5.97], [1.807, 8.334, 2.954], [8.331, 2.325, 9.395], [7.278, 10.302, 8.101], [6.578, 4.585, 8.688], [9.701, 10.94, 6.372], [1.041, 1.54, 5.25], [2.392, 5.859, 10.946], [0.544, 7.69, 0.6], [7.964, 5.226, 0.624], [0.652, 2.337, 2.02], [8.743, 8.59, 0.104], [6.443, 2.663, 1.156], [3.747, 8.265, 7.259], [1.511, 4.212, 9.42], [8.82, 0.882, 0.785], [6.471, 8.48, 9.444], [0.128, 4.899, 0.951], [4.368, 8.556, 3.99], [3.318, 3.61, 2.784], [5.937, 2.588, 4.334], [3.784, 6.523, 2.021], [5.85, 8.399, 1.524], [7.309, 0.103, 4.589]], "Sn": [[5.882, 2.921, 7.75], [0.432, 5.997, 10.333], [7.112, 1.479, 10.76], [9.053, 10.14, 4.636], [5.435, 7.085, 3.011], [2.519, 7.724, 1.074], [1.883, 2.478, 3.657], [4.448, 4.332, 4.482], [0.889, 10.729, 5.88], [0.463, 0.26, 8.972], [8.669, 1.0, 7.783], [1.974, 0.375, 0.7], [9.526, 5.097, 1.962], [3.237, 7.591, 5.386], [3.085, 9.985, 3.409], [2.436, 8.655, 8.785]], "W": [[5.77, 0.907, 5.185], [3.305, 4.6, 9.455], [5.647, 9.215, 7.682], [8.239, 9.097, 9.51], [10.132, 1.314, 1.951], [8.566, 6.541, 4.73], [0.922, 5.237, 5.429]], "Zn": [[3.81, 1.016, 8.969], [6.033, 5.802, 7.177], [6.116, 4.611, 0.769], [2.303, 2.431, 6.796], [10.833, 3.152, 9.387], [8.185, 4.628, 9.696], [3.092, 4.791, 1.414], [7.508, 9.302, 1.556]]}}, "run_times": ["r²SCAN response to a field in our DFT code, 4 runs (99 to 102 atoms): 30 to 32 s each on one H100."]}